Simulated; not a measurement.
{"formula": "Ac2SI2", "space_group": "R-3m", "property": "relaxed structure and formation energy", "method": {"name": "r²SCAN+rVV10", "program": "our DFT code", "known_error": "On layered crystals in our tests, it missed measured formation enthalpies by 0.08 eV per atom and volumes by 1.9% on average."}, "notes": ["A learned potential took the relaxation's first steps, and DFT finished it. No distortion of lower symmetry was looked for, except any that an order of spins or orbitals brings, so the crystal may be unstable against one.", "The values with spin–orbit coupling rest on a further run, with no atom moved. All the others leave it out. In our tests on six compounds, our DFT code and VASP differed by 0.01 eV per atom on average in the coupling's effect on the formation energy.", "The hull is built from a list of measured and predicted phases of these elements, in the same method. Most of those were relaxed by a learned potential and then loosely by DFT, which in a few left the potential's cell as it was.", "The states at the Fermi level are averaged over about 0.1 eV.", "The formation energy is relative to fcc Ac, orthorhombic S₈ and solid I₂.", "Actinium has no stable isotope, so this crystal is radioactive."], "caution": "Some of these results are doubtful; see the notes after them.", "values": {"formation_energy_eV_per_atom": -1.934, "energy_above_hull_meV_per_atom": 0, "cohesive_energy_eV_per_atom": 4.67, "band_gap_eV": 0.0, "states_at_fermi_level_per_eV_per_atom": 0.26, "unenhanced_sommerfeld_coefficient_mJ_per_K2_per_mol_of_atoms": 0.61, "density_g_per_cm3": 6.63, "volume_Å3_per_atom": 37.07, "magnetic_order": "none", "formation_energy_with_spin_orbit_eV_per_atom": -1.917, "band_gap_with_spin_orbit_eV": 0.0, "states_at_fermi_level_with_spin_orbit_per_eV_per_atom": 0.26, "dimensions_of_bonding": 2, "is_polar": false, "nearest_neighbours_Å": {"Ac–S": 3.01, "Ac–I": 3.37}, "neighbours": {"Ac": "3 S at 3.01 Å and 3 I at 3.37 Å [AcS₃I₃ octahedron, angles 82 to 95°]", "S": "6 Ac at 3.01 Å", "I": "3 Ac at 3.37 Å"}, "lowest_mixture_of_other_formulas": [{"formula": "AcI3", "space_group": "P6_3/m", "share_of_atoms": 0.4, "formation_energy_eV_per_atom": -1.845, "structure_is_by_analogy": true}, {"formula": "AcS", "space_group": "Fm-3m", "share_of_atoms": 0.4, "formation_energy_eV_per_atom": -2.333, "structure_is_by_analogy": true}, {"formula": "AcI", "space_group": "P6_3/mmc", "share_of_atoms": 0.2, "formation_energy_eV_per_atom": -1.236, "structure_is_by_analogy": true}], "energy_above_that_mixture_meV_per_atom": -16}, "structure": {"cell": {"a": 4.428, "c": 32.747}, "sites": [["Ac", "6c", 0, 0, 0.3818], ["S", "3a", 0, 0, 0], ["I", "6c", 0, 0, 0.2179]], "relaxed_in": "r²SCAN+rVV10", "before_relaxation": {"source": "a calculated one from the Alexandria database", "space_group": "C2/m", "cell": {"a": 7.707, "b": 4.45, "c": 12.543, "beta": 103.08}, "sites": [["Ac", "4i", 0.2855, 0, 0.87], ["S", "2a", 0, 0, 0], ["I", "4i", 0.4474, 0, 0.3098]]}}, "notes_on_the_results": {"notes": ["The crystal's relaxation moved far from the starting structure.", "The crystal's relaxation began in space group C2/m with 5 atoms in the primitive cell, and ended within 0.03 Å of the higher symmetry of space group R-3m.", "Through its 3 S and 3 I, Ac shares edges with 9 Ac, and corners with 3 Ac (Ac–S–Ac 180°).", "The strongest bonds, judged by their lengths, form layers, and the shortest contact between those is I–I at 4.22 Å.", "No other structure of this formula was found to lie lower.", "No lower state came from starting with parallel spins.", "It has no gap, as the valence and conduction bands overlap, by at least 0.32 eV.", "With spin–orbit coupling it has no gap, as the valence and conduction bands overlap by at least 0.28 eV. Without it there is none, as they overlap by at least 0.32 eV. The two overlaps come from different k-points, so a change in them needn't all be the coupling's."]}, "run_times": {"relaxation_and_ground_state": ["The learned potential PET-MAD, first guess at the structure, which DFT may not use (5 atoms): 17 s on 4 vCPUs (AMD EPYC).", "Our DFT code, r²SCAN+rVV10 single point, 4 runs (5 atoms): from 50 s (192 k-points, light settings) to 1.9 min (192 k-points, spin-polarised, light settings) on 4 vCPUs (Intel Xeon), summing to 5.3 min.", "Our DFT code, r²SCAN+rVV10 relaxation, 3 runs (5 atoms): from 54 s (225 k-points, 5 steps) to 5.0 min (192 k-points, 21 steps) on 16 vCPUs (Intel Xeon), summing to 8.1 min.", "Our DFT code, r²SCAN+rVV10 single point with band energies, 2 runs (5 atoms, 243 k-points): 29 s (bands at 338 k-points) and 69 s (bands at 1,145 k-points) on 16 vCPUs (Intel Xeon).", "Our DFT code, r²SCAN+rVV10 single point with band energies, 2 runs (5 atoms, 243 k-points): 62 s (bands at 51 k-points) and 66 s (bands at 60 k-points) on 4 vCPUs (Intel Xeon).", "Our DFT code, r²SCAN+rVV10 single point with density of states (5 atoms, 120 k-points, 960-point k-mesh for the density of states): 20 s on 16 vCPUs (Intel Xeon).", "Our DFT code, r²SCAN+rVV10+SOC single point with density of states (5 atoms, 120 k-points, 960-point k-mesh for the density of states): 3.3 min on 16 vCPUs (Intel Xeon).", "Our DFT code, r²SCAN+rVV10+SOC single point with band energies (5 atoms, 120 k-points, bands at 13 k-points): 57 s on 16 vCPUs (Intel Xeon).", "Together these used 4.3 vCPU-hours."]}}